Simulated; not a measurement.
{"formula": "KAgBiCl6", "space_group": "C2", "property": "refractive index and optical absorption", "method": {"name": "r²SCAN+rVV10 by independent particles, moved to HSE06's gap, without excitons, local fields, phonons or spin–orbit coupling", "program": "dft", "known_error": "We have no test on magnets, and in our tests on 54 other crystals with direct gaps over 1.2 eV, it missed the refractive index measured below the gap by 3% on average."}, "notes": ["The onsets share the error of HSE06's gap. We have no test on such magnets, and in our tests on 44 magnetic insulators of 3d metals HSE06 missed the measured gap by 0.7 eV on average.", "The remaining notes are on the crystal's structure and ground state.", "Without a U, the gap in r²SCAN+rVV10 of a compound with moments on an open d shell can be several times too narrow.", "r²SCAN+rVV10 can choose the wrong magnetic order, or give one to a crystal that really has none."], "caution": "Some of these results are doubtful; see the notes after them.", "structure": {"cell": {"a": 7.134, "b": 11.601, "c": 6.555, "beta": 93.84}, "sites": [["K", "2a", 0, 0, 0], ["Ag", "2b", 0, 0.3234, 0.5], ["Bi", "2b", 0, 0.6651, 0.5], ["Cl", "4c", 0.1258, 0.4735, 0.7378], ["Cl", "4c", 0.177, 0.8064, 0.755], ["Cl", "4c", 0.1769, 0.1741, 0.7066]], "relaxed_in": "r²SCAN+rVV10", "starting_structure": "a calculated one from the Alexandria database"}, "values": {"refractive_index_at_long_wavelengths": 1.96, "electronic_permittivity": 3.83, "refractive_index_at_589_nm": 2.02, "refractive_index_at_589_nm_by_polarisation": {"at 37° from a": 1.79, "at 41° from c": 2.1, "along b": 2.15}, "birefringence_at_long_wavelengths": 0.202, "birefringence_at_589_nm": 0.359, "abbe_number": null, "onset_of_direct_absorption_at_1_per_μm_eV": 1.53, "onset_above_band_gap_eV": 0.04, "onset_of_direct_absorption_at_10_per_μm_eV": 2.78, "direct_absorption_at_589_nm_per_μm": 0.23, "efficiency_of_an_ideal_solar_cell_0.5_μm_thick_by_direct_absorption_percent": 22.0}, "ground_state": {"method": "r²SCAN+rVV10", "program": "dft", "energy_above_hull_meV_per_atom": 47, "magnetic_order": "antiferromagnetic"}, "notes_on_the_results": {"notes": ["Every transition is moved up by 0.78 eV, which makes the least direct gap 1.53 eV, as in HSE06. The band gap in HSE06 is 1.49 eV, and without phonons nothing is absorbed between the two.", "The transition across r²SCAN+rVV10's least direct gap is weak: its Kane energy 2|p|²/m is 0.02 eV, as a mean over polarisations. No transition at that point up to 3.0 eV higher has a mean Kane energy of 1 eV.", "Up to 9 eV, the mean ε₂, smoothed by 0.1 eV, has peaks of 1.3 at 3.0 eV, 2.9 at 3.7 eV, 4.5 at 5.6 eV and 4.9 at 6.8 eV.", "Light of 589 nm lies above the direct gap, so the index there is the real part of a complex one, which we haven't tested and which can change fast with the wavelength. The mean index rises by 0.0870 from 656 to 486 nm, for an Abbe number of 11.8, which doesn't count, since the crystal absorbs at or near those wavelengths.", "Sunlight (AM1.5G) offers 29.3 mA/cm² above the band gap of 1.49 eV, of which a film 500 nm thick on a mirror, with no reflection at its front, absorbs 20.2. With only the radiative loss of a perfect absorber with that gap, a film's efficiency would be 22.0%. That is as uncertain as the absorption near the edge.", "The shift exceeds the gap that it corrects, so the strength of the absorption near the edge is uncertain. Where that absorption is strong, the index is uncertain too, even at long wavelengths. In a magnet one shift for all transitions is crude, and those within an ion's own shell, which colour many such crystals, are missing. If p, d or f levels of Bi form a band edge, spin–orbit coupling mixes them, which can brighten a weak or forbidden transition, though not one that parity forbids."]}, "run_times": {"this_property": ["HSE06 single point with band energies (18 atoms, 20 k-points, bands at 10 k-points, spin-polarised): 90 s on 32 vCPUs (Intel Xeon).", "r²SCAN+rVV10 single point with independent-particle optics (18 atoms, 72 k-points, 180 bands, k·p interpolation between the k-points, spin-polarised): 3.0 min on 16 vCPUs (Intel Xeon).", "r²SCAN+rVV10 single point with independent-particle optics (18 atoms, 72 k-points, 1 k-point for the optics, 29 empty bands, spin-polarised): 58 s on 16 vCPUs (Intel Xeon).", "Together these used 1.9 vCPU-hours."]}}